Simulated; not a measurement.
{"formula": "NaLa2TaO6", "space_group": "P2_1/c", "property": "shifts of the vibrations at Γ with pressure", "method": {"name": "harmonic modes at Γ, from force constants by perturbation theory in r²SCAN, in cells with 2% less and more volume, with the shape and atoms relaxed", "program": "The DFT code, with our own scripts for the modes and their slopes", "known_error": "In our tests on 14 insulators without moments, half of 62 measured slopes, all under 10 cm⁻¹ per GPa, were met within 0.4, and nine in ten within 1.1."}, "notes": ["A Grüneisen parameter is −d ln ν/d ln V, and a slope is that times the frequency over the bulk modulus, both at zero pressure and 0 K.", "In our tests, two codes' Grüneisen parameters differed by up to 0.15 for lines above 170 cm⁻¹, and mostly by up to 0.4 for those from 90 to 150, and none under 90 was compared. For a line near 90 cm⁻¹ that pressure softens fast, they were −5.9 and −4.4.", "Polar modes are taken at their transverse frequencies.", "The cell's angles change too, so the axes' changes needn't add up to the volume's.", "The values leave out spin–orbit coupling.", "The remaining notes are on the crystal's structure and ground state.", "In a wide-gap oxide of Ti, V, Nb, Ta, Mo or W, the gap in r²SCAN is typically 0 to 15% below the measured edge of absorption, by our tests."], "structure": {"cell": {"a": 5.692, "b": 5.975, "c": 9.882, "beta": 124.32}, "sites": [["Na", "2a", 0, 0, 0], ["La", "4e", 0.2293, 0.0587, 0.7456], ["Ta", "2d", 0.5, 0, 0.5], ["O", "4e", 0.1634, 0.1753, 0.4489], ["O", "4e", 0.2615, 0.7226, 0.4304], ["O", "4e", 0.3884, 0.0521, 0.2718]], "relaxed_in": "r²SCAN", "starting_structure": "a calculated one from the Materials Project"}, "values": {"highest_mode_slope_cm-1_per_GPa": 4.5, "highest_mode_gruneisen_parameter": 0.66, "least_gruneisen_parameter_of_modes_from_50_cm-1": 0.39, "modes": [{"frequency_cm-1": 63, "symmetry": "Au", "allowed_in": "infrared", "gruneisen_parameter": 1.8, "slope_cm-1_per_GPa": 1.1, "kinetic_energy_and_motion": "La 45%, Ta 41%"}, {"frequency_cm-1": 84, "symmetry": "Bu", "allowed_in": "infrared", "gruneisen_parameter": 1.0, "slope_cm-1_per_GPa": 0.8, "kinetic_energy_and_motion": "Ta 48%, La 48%"}, {"frequency_cm-1": 88, "symmetry": "Au", "allowed_in": "infrared", "gruneisen_parameter": 1.5, "slope_cm-1_per_GPa": 1.2, "kinetic_energy_and_motion": "La 88%"}, {"frequency_cm-1": 95, "symmetry": "Bg", "allowed_in": "Raman", "gruneisen_parameter": 2.6, "slope_cm-1_per_GPa": 2.3, "kinetic_energy_and_motion": "La 80%, O 20%"}, {"frequency_cm-1": 97, "symmetry": "Ag", "allowed_in": "Raman", "gruneisen_parameter": 2.4, "slope_cm-1_per_GPa": 2.1, "kinetic_energy_and_motion": "La 90%"}, {"frequency_cm-1": 111, "symmetry": "Ag", "allowed_in": "Raman", "gruneisen_parameter": 1.7, "slope_cm-1_per_GPa": 1.8, "kinetic_energy_and_motion": "La 78%, O 22%"}, {"frequency_cm-1": 112, "symmetry": "Bu", "allowed_in": "infrared", "gruneisen_parameter": 4.3, "slope_cm-1_per_GPa": 4.5, "kinetic_energy_and_motion": "O 45%, La 40%; stretches La–O"}, {"frequency_cm-1": 114, "symmetry": "Ag", "allowed_in": "Raman", "gruneisen_parameter": 2.5, "slope_cm-1_per_GPa": 2.6, "kinetic_energy_and_motion": "La 76%, O 24%; stretches La–O"}, {"frequency_cm-1": 130, "symmetry": "Au", "allowed_in": "infrared", "gruneisen_parameter": 1.0, "slope_cm-1_per_GPa": 1.2, "kinetic_energy_and_motion": "Ta 71%, O 18%; shifts TaO₆ groups"}, {"frequency_cm-1": 130, "symmetry": "Bg", "allowed_in": "Raman", "gruneisen_parameter": 1.9, "slope_cm-1_per_GPa": 2.3, "kinetic_energy_and_motion": "La 80%, O 20%"}, {"frequency_cm-1": 139, "symmetry": "Bu", "allowed_in": "infrared", "gruneisen_parameter": 0.6, "slope_cm-1_per_GPa": 0.8, "kinetic_energy_and_motion": "Ta 38%, La 38%, O 16%"}, {"frequency_cm-1": 142, "symmetry": "Au", "allowed_in": "infrared", "gruneisen_parameter": 1.2, "slope_cm-1_per_GPa": 1.6, "kinetic_energy_and_motion": "La 34%, Ta 31%, O 28%"}, {"frequency_cm-1": 145, "symmetry": "Bu", "allowed_in": "infrared", "gruneisen_parameter": 1.3, "slope_cm-1_per_GPa": 1.7, "kinetic_energy_and_motion": "La 40%, O 28%, Ta 24%"}, {"frequency_cm-1": 153, "symmetry": "Bg", "allowed_in": "Raman", "gruneisen_parameter": 0.9, "slope_cm-1_per_GPa": 1.3, "kinetic_energy_and_motion": "La 89%"}, {"frequency_cm-1": 154, "symmetry": "Au", "allowed_in": "infrared", "gruneisen_parameter": 2.2, "slope_cm-1_per_GPa": 3.1, "kinetic_energy_and_motion": "La 50%, O 28%, Ta 18%; stretches La–O"}, {"frequency_cm-1": 181, "symmetry": "Bg", "allowed_in": "Raman", "gruneisen_parameter": 0.71, "slope_cm-1_per_GPa": 1.2, "kinetic_energy_and_motion": "O 76%, La 24%; turns TaO₆ groups"}, {"frequency_cm-1": 197, "symmetry": "Au", "allowed_in": "infrared", "gruneisen_parameter": 2.4, "slope_cm-1_per_GPa": 4.4, "kinetic_energy_and_motion": "Na 46%, O 43%"}, {"frequency_cm-1": 201, "symmetry": "Ag", "allowed_in": "Raman", "gruneisen_parameter": 1.01, "slope_cm-1_per_GPa": 1.9, "kinetic_energy_and_motion": "O 60%, La 40%; turns TaO₆ groups"}, {"frequency_cm-1": 213, "symmetry": "Au", "allowed_in": "infrared", "gruneisen_parameter": 2.21, "slope_cm-1_per_GPa": 4.3, "kinetic_energy_and_motion": "Na 50%, O 32%"}, {"frequency_cm-1": 215, "symmetry": "Bu", "allowed_in": "infrared", "gruneisen_parameter": 4.01, "slope_cm-1_per_GPa": 8.0, "kinetic_energy_and_motion": "Na 82%"}, {"frequency_cm-1": 230, "symmetry": "Ag", "allowed_in": "Raman", "gruneisen_parameter": 1.31, "slope_cm-1_per_GPa": 2.8, "kinetic_energy_and_motion": "O 88%; turns TaO₆ groups"}, {"frequency_cm-1": 234, "symmetry": "Bu", "allowed_in": "infrared", "gruneisen_parameter": 0.92, "slope_cm-1_per_GPa": 2.0, "kinetic_energy_and_motion": "O 52%, Na 26%, Ta 17%; bends TaO₆ groups"}, {"frequency_cm-1": 241, "symmetry": "Bu", "allowed_in": "infrared", "gruneisen_parameter": 1.48, "slope_cm-1_per_GPa": 3.3, "kinetic_energy_and_motion": "Na 55%, O 27%, Ta 16%"}, {"frequency_cm-1": 241, "symmetry": "Bg", "allowed_in": "Raman", "gruneisen_parameter": 0.49, "slope_cm-1_per_GPa": 1.1, "kinetic_energy_and_motion": "O 93%; turns TaO₆ groups"}, {"frequency_cm-1": 252, "symmetry": "Au", "allowed_in": "infrared", "gruneisen_parameter": 2.41, "slope_cm-1_per_GPa": 5.6, "kinetic_energy_and_motion": "Na 65%, O 21%"}, {"frequency_cm-1": 256, "symmetry": "Bu", "allowed_in": "infrared", "gruneisen_parameter": 1.72, "slope_cm-1_per_GPa": 4.1, "kinetic_energy_and_motion": "Na 58%, O 30%"}, {"frequency_cm-1": 258, "symmetry": "Au", "allowed_in": "infrared", "gruneisen_parameter": 1.36, "slope_cm-1_per_GPa": 3.2, "kinetic_energy_and_motion": "Na 62%, O 22%"}, {"frequency_cm-1": 267, "symmetry": "Bg", "allowed_in": "Raman", "gruneisen_parameter": 1.84, "slope_cm-1_per_GPa": 4.5, "kinetic_energy_and_motion": "O 85%; turns TaO₆ groups"}, {"frequency_cm-1": 271, "symmetry": "Au", "allowed_in": "infrared", "gruneisen_parameter": 1.95, "slope_cm-1_per_GPa": 4.9, "kinetic_energy_and_motion": "O 67%, Na 29%; bends TaO₆ groups"}, {"frequency_cm-1": 280, "symmetry": "Au", "allowed_in": "infrared", "gruneisen_parameter": 1.03, "slope_cm-1_per_GPa": 2.7, "kinetic_energy_and_motion": "O 70%, Na 17%; bends TaO₆ groups"}, {"frequency_cm-1": 283, "symmetry": "Bu", "allowed_in": "infrared", "gruneisen_parameter": 0.8, "slope_cm-1_per_GPa": 2.1, "kinetic_energy_and_motion": "O 39%, Ta 27%, Na 18%"}, {"frequency_cm-1": 289, "symmetry": "Ag", "allowed_in": "Raman", "gruneisen_parameter": 1.45, "slope_cm-1_per_GPa": 3.9, "kinetic_energy_and_motion": "O 97%; turns TaO₆ groups"}, {"frequency_cm-1": 298, "symmetry": "Bu", "allowed_in": "infrared", "gruneisen_parameter": 1.44, "slope_cm-1_per_GPa": 4.0, "kinetic_energy_and_motion": "O 66%, Na 30%; bends TaO₆ groups"}, {"frequency_cm-1": 321, "symmetry": "Bu", "allowed_in": "infrared", "gruneisen_parameter": 1.47, "slope_cm-1_per_GPa": 4.4, "kinetic_energy_and_motion": "O 86%; bends TaO₆ groups"}, {"frequency_cm-1": 322, "symmetry": "Au", "allowed_in": "infrared", "gruneisen_parameter": 1.0, "slope_cm-1_per_GPa": 3.0, "kinetic_energy_and_motion": "O 77%; bends TaO₆ groups"}, {"frequency_cm-1": 336, "symmetry": "Bu", "allowed_in": "infrared", "gruneisen_parameter": 0.93, "slope_cm-1_per_GPa": 2.9, "kinetic_energy_and_motion": "O 85%; bends TaO₆ groups"}, {"frequency_cm-1": 367, "symmetry": "Au", "allowed_in": "infrared", "gruneisen_parameter": 0.84, "slope_cm-1_per_GPa": 2.9, "kinetic_energy_and_motion": "O 84%; bends TaO₆ groups"}, {"frequency_cm-1": 375, "symmetry": "Ag", "allowed_in": "Raman", "gruneisen_parameter": 0.39, "slope_cm-1_per_GPa": 1.4, "kinetic_energy_and_motion": "O 99%; bends TaO₆ groups"}, {"frequency_cm-1": 401, "symmetry": "Bg", "allowed_in": "Raman", "gruneisen_parameter": 0.57, "slope_cm-1_per_GPa": 2.1, "kinetic_energy_and_motion": "O 97%; bends TaO₆ groups"}, {"frequency_cm-1": 412, "symmetry": "Ag", "allowed_in": "Raman", "gruneisen_parameter": 0.85, "slope_cm-1_per_GPa": 3.3, "kinetic_energy_and_motion": "O 100%; bends TaO₆ groups"}, {"frequency_cm-1": 428, "symmetry": "Bg", "allowed_in": "Raman", "gruneisen_parameter": 0.78, "slope_cm-1_per_GPa": 3.1, "kinetic_energy_and_motion": "O 100%; bends TaO₆ groups"}, {"frequency_cm-1": 430, "symmetry": "Ag", "allowed_in": "Raman", "gruneisen_parameter": 0.64, "slope_cm-1_per_GPa": 2.5, "kinetic_energy_and_motion": "O 100%; bends TaO₆ groups"}, {"frequency_cm-1": 434, "symmetry": "Au", "allowed_in": "infrared", "gruneisen_parameter": 1.23, "slope_cm-1_per_GPa": 4.9, "kinetic_energy_and_motion": "O 94%; bends TaO₆ groups"}, {"frequency_cm-1": 442, "symmetry": "Bu", "allowed_in": "infrared", "gruneisen_parameter": 0.95, "slope_cm-1_per_GPa": 3.9, "kinetic_energy_and_motion": "O 92%; bends TaO₆ groups"}, {"frequency_cm-1": 484, "symmetry": "Bg", "allowed_in": "Raman", "gruneisen_parameter": 0.7, "slope_cm-1_per_GPa": 3.1, "kinetic_energy_and_motion": "O 100%; bends TaO₆ groups"}, {"frequency_cm-1": 496, "symmetry": "Au", "allowed_in": "infrared", "gruneisen_parameter": 1.44, "slope_cm-1_per_GPa": 6.6, "kinetic_energy_and_motion": "O 97%; stretches Ta–O antisymmetrically"}, {"frequency_cm-1": 503, "symmetry": "Bu", "allowed_in": "infrared", "gruneisen_parameter": 1.38, "slope_cm-1_per_GPa": 6.4, "kinetic_energy_and_motion": "O 98%; stretches Ta–O antisymmetrically"}, {"frequency_cm-1": 516, "symmetry": "Bu", "allowed_in": "infrared", "gruneisen_parameter": 1.17, "slope_cm-1_per_GPa": 5.6, "kinetic_energy_and_motion": "O 98%; stretches Ta–O antisymmetrically"}, {"frequency_cm-1": 525, "symmetry": "Ag", "allowed_in": "Raman", "gruneisen_parameter": 1.35, "slope_cm-1_per_GPa": 6.6, "kinetic_energy_and_motion": "O 100%; stretches Ta–O antisymmetrically"}, {"frequency_cm-1": 528, "symmetry": "Au", "allowed_in": "infrared", "gruneisen_parameter": 1.14, "slope_cm-1_per_GPa": 5.6, "kinetic_energy_and_motion": "O 94%; stretches Ta–O antisymmetrically"}, {"frequency_cm-1": 540, "symmetry": "Bu", "allowed_in": "infrared", "gruneisen_parameter": 0.92, "slope_cm-1_per_GPa": 4.6, "kinetic_energy_and_motion": "O 95%; stretches Ta–O antisymmetrically"}, {"frequency_cm-1": 552, "symmetry": "Ag", "allowed_in": "Raman", "gruneisen_parameter": 1.07, "slope_cm-1_per_GPa": 5.5, "kinetic_energy_and_motion": "O 100%; stretches Ta–O antisymmetrically"}, {"frequency_cm-1": 567, "symmetry": "Bg", "allowed_in": "Raman", "gruneisen_parameter": 0.94, "slope_cm-1_per_GPa": 4.9, "kinetic_energy_and_motion": "O 100%; stretches Ta–O antisymmetrically"}, {"frequency_cm-1": 577, "symmetry": "Au", "allowed_in": "infrared", "gruneisen_parameter": 0.71, "slope_cm-1_per_GPa": 3.8, "kinetic_energy_and_motion": "O 92%; stretches Ta–O antisymmetrically"}, {"frequency_cm-1": 594, "symmetry": "Bg", "allowed_in": "Raman", "gruneisen_parameter": 1.15, "slope_cm-1_per_GPa": 6.3, "kinetic_energy_and_motion": "O 99%; stretches Ta–O antisymmetrically"}, {"frequency_cm-1": 733, "symmetry": "Ag", "allowed_in": "Raman", "gruneisen_parameter": 0.69, "slope_cm-1_per_GPa": 4.7, "kinetic_energy_and_motion": "O 100%; stretches Ta–O symmetrically"}, {"frequency_cm-1": 737, "symmetry": "Bg", "allowed_in": "Raman", "gruneisen_parameter": 0.66, "slope_cm-1_per_GPa": 4.5, "kinetic_energy_and_motion": "O 100%; stretches Ta–O symmetrically"}], "bulk_modulus_GPa": 108, "percent_change_of_axes_for_1_percent_of_volume": {"a": 0.25, "b": 0.31, "c": 0.37}}, "ground_state": {"method": "r²SCAN", "program": "dft", "energy_above_hull_meV_per_atom": 0, "magnetic_order": "none"}, "notes_on_the_results": {"notes": ["A separate calculation of its harmonic spectrum, by frozen waves, found no imaginary mode at its own wavevectors."]}, "run_times": {"this_property": ["r²SCAN relaxation in a fixed cell, 9 runs (20 atoms, 150 k-points): from 19 s (3 steps) to 36 s (5 steps) on 16 vCPUs (AMD EPYC), summing to 4.0 min.", "r²SCAN DFPT Γ-point phonons with their ground state, 3 runs (20 atoms, 36 k-points): 37 to 51 s each on 16 vCPUs (Intel Xeon), summing to 2.1 min.", "Together these used 98 vCPU-minutes."]}}